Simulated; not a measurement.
{"formula": "Ag5Sn", "space_group": "C2/m", "property": "relaxed structure and formation energy", "method": {"name": "r²SCAN", "program": "dft", "known_error": "On alloys and other crystals with few anions or none in our tests, it missed measured formation enthalpies by 0.05 eV per atom and volumes by 1.5% on average. Its competing phases and elements may have used any of our builds. Put on one zero, their energies agreed within 0.13 meV per atom in nine of ten, but about one magnetic run in fifty ended in another state."}, "notes": ["The values with spin–orbit coupling rest on a further run, with no atom moved. All the others leave it out.", "The hull is built from a list of measured and predicted phases of these elements, in the same method. Most of those were relaxed by a learned potential and then loosely by DFT, which in a few left the potential's cell as it was.", "In our tests the cohesive energies of 22 transition metals missed by 0.4 eV per atom on average, and a compound carries its elements' errors in proportion.", "The states at the Fermi level are averaged over about 0.1 eV.", "A label such as Ag1 counts that element's sites, in the structure's order.", "The formation energy is relative to fcc Ag and grey Sn.", "r²SCAN puts grey tin, the reference for Sn, about 0.1 eV per atom too far below white tin, the metal (against the real difference in Mehl et al., arXiv:2010.07168). So a metal's formation energy can be about 0.1 eV too high for each Sn atom, as our fit to measured intermetallics also finds, with a wide scatter. That changes its energy above the hull only where elemental Sn is a competing phase."], "values": {"formation_energy_eV_per_atom": 0.021, "energy_above_hull_meV_per_atom": 21, "cohesive_energy_eV_per_atom": 2.91, "band_gap_eV": 0.0, "states_at_fermi_level_per_eV_per_atom": 0.24, "unenhanced_sommerfeld_coefficient_mJ_per_K2_per_mol_of_atoms": 0.56, "density_g_per_cm3": 9.98, "volume_Å3_per_atom": 18.25, "magnetic_order": "none", "formation_energy_with_spin_orbit_eV_per_atom": 0.023, "band_gap_with_spin_orbit_eV": 0.0, "states_at_fermi_level_with_spin_orbit_per_eV_per_atom": 0.24, "dimensions_of_bonding": 3, "is_polar": false, "nearest_neighbours_Å": {"Ag–Ag": 2.94, "Ag–Sn": 2.95}, "neighbours": {"Ag1": "10 Ag (2 at 2.94 and 8 at 2.96 Å) and 2 Sn at 2.95 Å [cuboctahedron]", "Ag2": "10 Ag at 2.94 to 2.99 Å and 2 Sn at 2.97 Å [cuboctahedron]", "Ag3": "9 Ag (5 at 2.95 and 4 at 2.96 Å) and 3 Sn (2 at 2.95 and 1 at 2.96 Å) [cuboctahedron]", "Sn": "12 Ag (6 at 2.95, 2 at 2.96 and 4 at 2.97 Å) [cuboctahedron]"}, "lowest_mixture_of_other_formulas": [{"formula": "Ag", "share_of_atoms": 0.833}, {"formula": "Sn", "share_of_atoms": 0.167}], "energy_above_that_mixture_meV_per_atom": 21}, "structure": {"cell": {"a": 5.12, "b": 8.869, "c": 5.122, "beta": 109.65}, "sites": [["Ag", "2a", 0, 0, 0], ["Ag", "4g", 0, 0.3315, 0], ["Ag", "4h", 0, 0.1662, 0.5], ["Sn", "2d", 0, 0.5, 0.5]], "relaxed_in": "r²SCAN", "before_relaxation": {"source": "a calculated one from the Alexandria database", "space_group": "C2/m", "cell": {"a": 5.06, "b": 9.146, "c": 5.064, "beta": 104.55}, "sites": [["Ag", "2a", 0, 0, 0], ["Ag", "4g", 0, 0.3314, 0], ["Ag", "4h", 0, 0.1667, 0.5], ["Sn", "2d", 0, 0.5, 0.5]]}}, "notes_on_the_results": {"notes": ["DFT reaches this structure both by itself and after a learned potential has taken the relaxation's first steps. No distortion of lower symmetry was looked for, except any that an order of spins or orbitals brings, so the crystal may be unstable against one.", "Another structure of this formula, one built by analogy in space group R32, lies 6 meV per atom below the crystal. That structure has a formation energy of 0.015 eV per atom and 18.2 Å³ per atom, and is listed with 6 atoms in its primitive cell. On its own mesh of k-points, that structure's gap is zero in r²SCAN.", "No lower state came from starting with parallel spins."]}, "run_times": {"relaxation_and_ground_state": ["The learned potential PET-MAD, first guess at the structure, which DFT may not use (6 atoms): 9 s on 4 vCPUs (AMD EPYC).", "r²SCAN single point, 6 runs (6 atoms): from 14 s (288 k-points, light settings) to 41 s (864 k-points) on 4 vCPUs (Intel Xeon), summing to 2.6 min.", "r²SCAN relaxation, 2 runs (6 atoms): 12 s (392 k-points, 6 steps) and 19 s (864 k-points, 5 steps) on 16 vCPUs (Intel Xeon).", "r²SCAN relaxation, 2 runs (6 atoms, 135 k-points): 13 s (2 steps) and 24 s (7 steps) on 4 vCPUs (Intel Xeon).", "r²SCAN single point with band energies (6 atoms, 8×8×8 k-mesh, bands at 631 k-points): 13 s on 16 vCPUs (Intel Xeon).", "r²SCAN single point with density of states (6 atoms, 192 k-points, 1,536-point k-mesh for the density of states): 6 s on 16 vCPUs (AMD EPYC).", "r²SCAN+SOC single point with density of states (6 atoms, 192 k-points, 1,536-point k-mesh for the density of states): 34 s on 16 vCPUs (Intel Xeon).", "Together these used 36 vCPU-minutes."]}}